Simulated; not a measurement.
{"formula": "CdSe", "space_group": "P6_3mc", "property": "spin–orbit splittings at the band edges", "method": {"name": "r²SCAN with spin–orbit coupling", "program": "dft", "known_error": "In our tests on 11 semiconductors with no atom heavier than tellurium, r²SCAN's split-off energies were typically 5% under the measured ones (in Carrier and Wei, arXiv:cond-mat/0403409), while its gaps are usually too narrow, and its spin splittings have had only one test against measurement (Sakano et al., arXiv:1205.3005)."}, "notes": ["The bands, and so the gap, were made self-consistent with spin–orbit coupling, with no atom moved.", "The remaining notes are on the crystal's structure and ground state.", "A crystal with this formula and space group has been made, but this one began from another, predicted structure, and needn't have the same arrangement of atoms."], "caution": "The crystal's structure or ground state is in some doubt; see the notes after the results.", "values": {"r²SCAN_gap_without_the_coupling_eV": 1.11, "r²SCAN_gap_with_the_coupling_eV": 0.99, "valence_top_at": "Γ", "conduction_bottom_at": "Γ", "valence_spin_splitting_meV": 0, "valence_spin_splitting_coefficient_α_eV_Å": "under 0.05", "conduction_spin_splitting_meV": 0, "conduction_spin_splitting_coefficient_α_eV_Å": "under 0.05"}, "measured": ["Measured on CdSe (hexagonal (α)): band gap 1.7 eV (direct).", "Measured on CdSe (hexagonal, P63mc): band gap 1.74 eV."], "structure": {"cell": {"a": 4.316, "c": 14.088}, "sites": [["Cd", "2a", 0, 0, 0], ["Cd", "2b", "1/3", "2/3", 0.2502], ["Se", "2a", 0, 0, 0.1876], ["Se", "2b", "1/3", "2/3", 0.4379]], "relaxed_in": "r²SCAN+rVV10", "starting_structure": "a calculated one from the Open Quantum Materials Database"}, "ground_state": {"method": "r²SCAN+rVV10", "program": "dft", "energy_above_hull_meV_per_atom": 0, "magnetic_order": "none"}, "notes_on_the_results": {"notes": ["Without the coupling, the valence edge at Γ has three levels within 24 meV. With it, the second pair of levels there lies 15 meV lower than the first, and the third 361 meV lower. The closest fit to one threefold level has a split-off energy of 353 meV. That doesn't count as a value, since without the coupling another level lies 383 meV lower, and the coupling here may be strong enough to mingle the two.", "Without the coupling, the conduction edge isn't a threefold level that lies clear of the other bands, so it gets no split-off energy.", "Spins at the valence edge: the band's two branches lie within 1 meV of each other. Near Γ they have no splitting that is linear in k, or one with a coefficient under 0.05 eV Å.", "Spins at the conduction edge: the band's two branches lie within 1 meV of each other. Near Γ they have no splitting that is linear in k, or one with a coefficient under 0.05 eV Å.", "The remaining notes are on the crystal's structure and ground state.", "At its size, the gap in r²SCAN+rVV10 is typically 20 to 40% too narrow, by our tests, and can be under half the real one."]}, "run_times": {"this_property": ["r²SCAN single point, 2 runs (8 atoms): 9 s (54 k-points) and 9 s (243 k-points) on 4 vCPUs (AMD EPYC).", "r²SCAN single point with band energies, 2 runs (8 atoms, 54 k-points): 13 s (bands at 3 k-points) and 26 s (bands at 46 k-points) on 4 vCPUs (AMD EPYC).", "r²SCAN+SOC single point with band energies (8 atoms, 54 k-points, with a search for the band edges): 2.0 min on 16 vCPUs (Intel Xeon).", "Together these used 35 vCPU-minutes."]}}